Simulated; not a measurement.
{"formula": "PdV2O6", "space_group": "C2/c", "property": "relaxed structure and formation energy", "method": {"name": "r²SCAN", "program": "dft", "known_error": "On oxides and halides in our tests, it missed measured formation enthalpies by 0.07 eV per atom and volumes by 1% on average. Its competing phases and elements may have used any of our builds. Put on one zero, their energies agreed within 0.13 meV per atom in nine of ten, but about one magnetic run in fifty ended in another state."}, "notes": ["A learned potential took the relaxation's first steps, and DFT finished it. No distortion of lower symmetry was looked for, except any that an order of spins or orbitals brings, so the crystal may be unstable against one.", "The hull is built from a list of measured and predicted phases of these elements, in the same method. Most of those were relaxed by a learned potential and then loosely by DFT, which in a few left the potential's cell as it was.", "In our tests the cohesive energies of 22 transition metals missed by 0.4 eV per atom on average, and a compound carries its elements' errors in proportion.", "A label such as O1 counts that element's sites, in the structure's order.", "The formation energy is relative to fcc Pd (ferromagnetic in r²SCAN, unlike the real metal; the moments lower that metal by about 10 meV per Pd atom), bcc V and O₂ molecules."], "caution": "Some of these results are doubtful; see the notes after them.", "values": {"formation_energy_eV_per_atom": -2.036, "energy_above_hull_meV_per_atom": 21, "cohesive_energy_eV_per_atom": 5.42, "band_gap_eV": 0.8, "gap_is_direct": true, "least_direct_gap_eV": 0.8, "density_g_per_cm3": 4.03, "volume_Å3_per_atom": 13.92, "magnetic_order": "none", "dimensions_of_bonding": 3, "is_polar": false, "nearest_neighbours_Å": {"V–O": 1.66, "Pd–O": 1.97}, "neighbours": {"Pd": "4 O (2 at 1.97 and 2 at 1.98 Å) [PdO₄ square, angles 88 to 95°]", "V": "4 O at 1.66 to 1.78 Å [VO₄ tetrahedron, angles 107 to 113°]", "O1": "1 V at 1.67 Å and 1 Pd at 1.98 Å (V–O–Pd 130°)", "O2": "1 V at 1.66 Å and 1 Pd at 1.97 Å (V–O–Pd 153°)", "O3": "2 V at 1.77 and 1.78 Å (144° apart)"}, "shortest_distances_of_other_pairs_Å": {"Pd–Pd": 3.13, "Pd–V": 3.31, "V–V": 3.37}, "lowest_mixture_of_other_formulas": [{"formula": "V2O5", "space_group": "P4/n", "share_of_atoms": 0.778, "formation_energy_eV_per_atom": -2.478, "structure_is_from": "our own calculations"}, {"formula": "PdO", "space_group": "P4_2/mmc", "share_of_atoms": 0.222, "formation_energy_eV_per_atom": -0.586, "structure_is_from": "the Materials Project"}], "energy_above_that_mixture_meV_per_atom": 21}, "structure": {"cell": {"a": 10.116, "b": 8.434, "c": 5.916, "beta": 96.75}, "sites": [["Pd", "4e", 0, 0.0607, 0.25], ["V", "8f", 0.1991, 0.4038, 0.2287], ["O", "8f", 0.1351, 0.1081, 0.7385], ["O", "8f", 0.1426, 0.2191, 0.2374], ["O", "8f", 0.1453, 0.4905, 0.9598]], "relaxed_in": "r²SCAN", "before_relaxation": {"source": "a calculated one from the Alexandria database", "space_group": "C2/c", "cell": {"a": 10.287, "b": 8.588, "c": 6.058, "beta": 94.45}, "sites": [["Pd", "4e", 0, 0.0627, 0.25], ["V", "8f", 0.2002, 0.4049, 0.2353], ["O", "8f", 0.1339, 0.1067, 0.7429], ["O", "8f", 0.1435, 0.2191, 0.2422], ["O", "8f", 0.1472, 0.4932, 0.9726]]}}, "notes_on_the_results": {"notes": ["Through its 4 O, Pd shares corners with 4 V. Through its 4 O, V shares corners with 2 Pd and 2 V (V–O–V 144°).", "The V₂O₅ in the mixture lies 12 meV per atom below a measured form, which is in space group Pmmn (COD 2020756).", "Learned potentials relaxed some other structures of this formula and put them higher, and DFT didn't calculate them, so one may still be lower. The nearest is in space group P-1, and is estimated to lie about 55 meV per atom higher.", "The relaxed crystal is itself among the listed phases, one from Alexandria.", "No lower state came from starting with parallel or opposed spins.", "The band gap is direct, at Γ.", "In our tests on compounds of Rh, Ir, Pd, Pt or Au with oxygen or a halogen, so narrow a gap in r²SCAN was typically 45 to 65% narrower than HSE06's, which may itself be too wide."]}, "run_times": {"relaxation_and_ground_state": ["The learned potential PET-OMat, first guess at the structure, which DFT may not use (18 atoms): 10 s on 4 vCPUs (Intel Xeon).", "r²SCAN single point, 4 runs (18 atoms): from 9 s (48 k-points, light settings) to 29 s (48 k-points, spin-polarised, light settings) on 4 vCPUs (AMD EPYC), summing to 73 s.", "r²SCAN single point, 2 runs (18 atoms): 10 s (180 k-points) and 11 s (192 k-points) on 16 vCPUs (AMD EPYC).", "r²SCAN relaxation (18 atoms, 80 k-points, 10 steps): 23 s on 16 vCPUs (AMD EPYC).", "r²SCAN single point with band energies (18 atoms, 90 k-points, bands at 149 k-points): 15 s on 16 vCPUs (AMD EPYC).", "r²SCAN single point with band energies (18 atoms, 90 k-points, bands at 5 k-points): 51 s on 4 vCPUs (Intel Xeon).", "Together these used 25 vCPU-minutes."]}}